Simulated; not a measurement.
{"material": "La₂Sn₅ on AlN(10-10)", "family": "contacts to nitride semiconductors", "design": {"semiconductor": "AlN", "face": "(10-10)", "contact": "La2Sn5"}, "name": "La₂Sn₅ on AlN(10-10)", "semiconductor": "AlN", "semiconductor_face": "(10-10)", "contact": "La2Sn5", "contact_structure": "relaxed from COD 1563209", "contact_space_group": "Cmmm", "spin": "none, so any magnetic order is left out", "terminating_element": null, "segregated_element": null, "method": "Periodic cells of alternating semiconductor and contact, each with two interfaces and its own orientation of the contact, which takes the strain. The learned potential PET-MAD chose each cell's endings and arrangement. Our DFT code then relaxed all but the semiconductor's middle in r²SCAN (PAW, 480 eV). A barrier joins r²SCAN's Fermi level to the bulk's HSE06 band edges through the electrostatic potential in that middle, with spin–orbit coupling in the valence edge. It and the interface energy are means of the cell's two interfaces. The interface energy is against the bulk semiconductor and the strained contact, whose strain energy is the learned potential's, at the chemical potentials given, which are in the middle of any range that is left free, and against the pure element for any added atoms. That with no reservoir has each cell at the potentials that favour it least, of those that the two crystals allow. A relaxation has settled once its forces are under 0.12 eV/Å and the next step promises under 0.03 eV, or once they are under 0.35 eV/Å and two steps have gained under 0.03 eV.", "check_against_measurements": {"summary": "This method failed its comparison with measurements on such contacts. Against published electron barriers of 13 contacts on GaN and AlN, it was 1.16 eV off (root mean square), though studies of n-type and p-type layers differ by more than that among themselves. Within one study, the difference between two contacts was 1.00 eV off, which is worse than the 0.42 eV of predicting none. AlGaN₂, BN, most compounds and interface energies are unchecked. That comparison came before the search was made to favour stoichiometric faces, and a rerun of most of its cases was still worse than predicting none. The calculated gaps of GaN and AlN are 3.15 and 5.61 eV, against a measured 3.43 (Liu et al., MRS Proceedings) and 6.02 (Physical Review B 82, 075208, 2010). So these values are this method's, and aren't known to be a real contact's.", "properties": {}}, "notes": ["with one cell, the barrier is that of the arrangement found, and another search could give a different one", "every interface is clean and at 0 K; the search lets the outer 3 to 4 Å of each crystal mix, which for a reactive metal can take up most or all of the contact, as that may be only 11 Å thick", "the search is short and can miss the lowest arrangement, and the barriers have no image lowering or band bending", "the k-mesh is shifted to leave out the zone's centre, so states at a band's very edge aren't sampled; a negative barrier means that the Fermi level lies in the band, and its size is rough", "VASP supplied the band edges' small steps from the k-mesh to the true extrema, and the spin–orbit shift", "in choosing the cells, any more or less N than a stoichiometric face has was priced at whichever end of the semiconductor's range of chemical potentials favours it least"], "electron_barrier_eV": 2.45, "hole_barrier_eV": 3.16, "hse06_band_gap_eV": 5.61, "interface_energy_J_per_m2": 1.06, "interface_energy_with_no_reservoir_J_per_m2": 1.6, "values_are": "means over the cells", "cells_without_a_result": 0, "barrier_standard_error_eV": 0.27, "barrier_standard_error_is": "from the 0.27 eV by which such a contact's cells usually scatter", "chemical_potentials_against_the_elements_eV": {"Al": -1.63, "N": -1.63, "La": -1.29, "Sn": -0.51}, "cells": [{"contact_face": "(010)", "contact_strains_percent": [5.5, 0.4], "area_angstrom2": 46.3, "formula": "Al54La12N54Sn24", "electron_barrier_eV": 2.45, "hole_barrier_eV": 3.16, "interface_energy_J_per_m2": 1.06, "k_mesh": [6, 4, 1], "largest_force_eV_per_angstrom": 0.025, "relaxation_settled": true, "thickest_mixed_layer_angstrom": 0.0, "contact_atoms": 36, "contact_atoms_over_3.6_angstrom_from_the_semiconductors": 28, "structure_from_the_learned_potential": {"lattice_angstrom": [[0.0, 4.974, 0.0], [-9.318, 0.0, 0.0], [1.542, 2.491, 47.223]], "species": ["La", "La", "Sn", "Sn", "Sn", "Sn", "La", "La", "N", "Al", "Al", "Al", "N", "N", "N", "N", "Al", "N", "Al", "Al", "Al", "Al", "N", "Al", "N", "N", "N", "N", "N", "Al", "Al", "Al", "Al", "N", "Al", "N", "Al", "N", "Al", "N", "Al", "N", "Al", "N", "Al", "N", "Al", "N", "Al", "N", "Al", "N", "Al", "N", "Al", "N", "Al", "N", "Al", "N", "Al", "N", "Al", "N", "Al", "N", "Al", "N", "Al", "N", "Al", "N", "Al", "N", "Al", "N", "Al", "N", "Al", "N", "Al", "N", "Al", "N", "Al", "N", "Al", "N", "Al", "N", "Al", "N", "Al", "Al", "Al", "N", "N", "N", "N", "N", "Al", "N", "Al", "Al", "Al", "Al", "N", "Al", "N", "N", "N", "N", "Al", "Al", "Al", "N", "La", "La", "Sn", "Sn", "Sn", "Sn", "La", "La", "Sn", "Sn", "Sn", "Sn", "Sn", "Sn", "La", "La", "Sn", "Sn", "Sn", "Sn", "La", "La", "Sn", "Sn", "Sn", "Sn", "Sn", "Sn"], "cartesian_positions_angstrom": [[-9.316, 2.697, -16.656], [-4.658, 2.696, -16.577], [-2.368, 0.199, -16.002], [-6.947, 0.197, -16.003], [-9.317, 0.235, -14.146], [-4.663, 0.28, -13.775], [-7.141, 2.698, -13.343], [-2.172, 2.698, -13.343], [-9.319, 3.051, -11.257], [-9.319, 4.913, -11.238], [-3.146, 4.945, -11.166], [-6.173, 4.944, -11.165], [-6.251, 3.078, -11.174], [-3.069, 3.078, -11.174], [-7.769, 0.595, -10.371], [-1.551, 0.596, -10.37], [-4.66, 2.495, -10.342], [-4.66, 0.605, -10.29], [-7.807, 2.495, -10.277], [-1.512, 2.495, -10.277], [-7.767, 4.975, -8.513], [-1.553, 4.975, -8.513], [-4.66, 3.079, -8.535], [-4.66, 4.974, -8.487], [-1.544, 3.08, -8.51], [-7.775, 3.08, -8.51], [-9.319, 0.598, -7.639], [-6.22, 0.597, -7.63], [-3.099, 0.597, -7.63], [-3.111, 2.496, -7.62], [-6.208, 2.496, -7.62], [-0.001, 2.494, -7.599], [-6.213, 0.012, -5.817], [-6.212, 3.088, -5.838], [-3.104, 0.012, -5.817], [-3.106, 3.088, -5.838], [0.0, 0.013, -5.818], [-0.0, 3.09, -5.828], [-7.765, 2.501, -4.931], [-7.765, 0.602, -4.931], [-4.659, 2.501, -4.931], [-4.659, 0.602, -4.931], [-1.553, 2.501, -4.931], [-1.553, 0.602, -4.931], [-4.659, 0.014, -3.138], [-4.659, 3.089, -3.138], [-1.553, 0.014, -3.138], [-1.553, 3.089, -3.138], [-7.765, 0.014, -3.138], [-7.765, 3.089, -3.138], [-6.212, 2.501, -2.242], [-6.212, 0.602, -2.242], [-3.106, 2.501, -2.242], [-3.106, 0.602, -2.242], [0.0, 2.501, -2.242], [0.0, 0.602, -2.242], [-3.106, 0.014, -0.448], [-3.106, 3.089, -0.448], [0.0, 0.014, -0.448], [0.0, 3.089, -0.448], [-6.212, 0.014, -0.448], [-6.212, 3.089, -0.448], [-4.659, 2.501, 0.448], [-4.659, 0.602, 0.448], [-1.553, 2.501, 0.448], [-1.553, 0.602, 0.448], [-7.765, 2.501, 0.448], [-7.765, 0.602, 0.448], [-1.553, 0.014, 2.242], [-1.553, 3.089, 2.242], [-7.765, 0.014, 2.242], [-7.765, 3.089, 2.242], [-4.659, 0.014, 2.242], [-4.659, 3.089, 2.242], [-3.106, 2.501, 3.138], [-3.106, 0.602, 3.138], [0.0, 2.501, 3.138], [0.0, 0.602, 3.138], [-6.212, 2.501, 3.138], [-6.212, 0.602, 3.138], [0.0, 0.014, 4.931], [0.0, 3.089, 4.931], [-6.212, 0.014, 4.931], [-6.212, 3.089, 4.931], [-3.106, 0.014, 4.931], [-3.106, 3.089, 4.931], [-1.551, 2.5, 5.817], [-1.554, 0.602, 5.838], [-7.764, 2.501, 5.818], [-7.765, 0.604, 5.828], [-4.66, 2.5, 5.817], [-4.659, 0.602, 5.837], [-7.764, 4.983, 7.599], [-4.653, 4.985, 7.619], [-1.556, 4.984, 7.62], [-1.545, 3.086, 7.63], [-4.665, 3.086, 7.63], [-7.764, 3.086, 7.638], [-6.221, 0.596, 8.509], [-9.308, 0.595, 8.512], [-3.104, 2.489, 8.488], [-3.106, 0.595, 8.535], [-6.212, 2.491, 8.512], [-9.315, 2.49, 8.513], [-6.251, 4.983, 10.275], [-9.274, 4.984, 10.28], [-3.103, 3.094, 10.291], [-3.105, 4.985, 10.341], [-9.312, 3.084, 10.367], [-6.212, 3.084, 10.369], [-4.696, 0.593, 11.174], [-1.516, 0.594, 11.175], [-4.618, 2.46, 11.164], [-1.589, 2.462, 11.166], [-7.763, 2.429, 11.235], [-7.761, 0.568, 11.256], [-5.6, 0.224, 13.341], [-0.64, 0.228, 13.352], [-3.12, 2.78, 13.774], [-7.778, 2.736, 14.144], [-5.406, 2.694, 15.996], [-0.828, 2.695, 16.005], [-3.119, 0.215, 16.578], [-7.776, 0.218, 16.656], [-7.778, 2.703, 18.832], [-3.116, 2.703, 18.832], [-5.434, 0.216, 18.907], [-0.798, 0.216, 18.907], [-5.441, 2.702, 21.162], [-0.786, 2.702, 21.163], [-7.774, 0.213, 21.256], [-3.115, 0.213, 21.262], [-0.782, 0.228, 23.609], [-5.448, 0.227, 23.609], [-7.778, 2.702, 23.61], [-3.121, 2.702, 23.61], [-7.775, 0.212, 25.964], [-3.116, 0.212, 25.958], [-0.787, 2.701, 26.059], [-5.443, 2.7, 26.06], [-0.796, 0.221, 28.311], [-5.433, 0.218, 28.31], [-7.779, 2.698, 28.389], [-3.118, 2.699, 28.387]]}, "structure_relaxed_in_r2scan": {"lattice_angstrom": [[0.0, 4.974, 0.0], [-9.318, 0.0, 0.0], [1.542, 2.461, 47.4]], "species": ["La", "La", "Sn", "Sn", "Sn", "Sn", "La", "La", "N", "Al", "Al", "Al", "N", "N", "N", "N", "Al", "N", "Al", "Al", "Al", "Al", "N", "Al", "N", "N", "N", "N", "N", "Al", "Al", "Al", "Al", "N", "Al", "N", "Al", "N", "Al", "N", "Al", "N", "Al", "N", "Al", "N", "Al", "N", "Al", "N", "Al", "N", "Al", "N", "Al", "N", "Al", "N", "Al", "N", "Al", "N", "Al", "N", "Al", "N", "Al", "N", "Al", "N", "Al", "N", "Al", "N", "Al", "N", "Al", "N", "Al", "N", "Al", "N", "Al", "N", "Al", "N", "Al", "N", "Al", "N", "Al", "N", "Al", "Al", "Al", "N", "N", "N", "N", "N", "Al", "N", "Al", "Al", "Al", "Al", "N", "Al", "N", "N", "N", "N", "Al", "Al", "Al", "N", "La", "La", "Sn", "Sn", "Sn", "Sn", "La", "La", "Sn", "Sn", "Sn", "Sn", "Sn", "Sn", "La", "La", "Sn", "Sn", "Sn", "Sn", "La", "La", "Sn", "Sn", "Sn", "Sn", "Sn", "Sn"], "cartesian_positions_angstrom": [[-9.316, 2.745, -16.662], [-4.657, 2.743, -16.55], [-2.317, 0.247, -16.107], [-6.997, 0.247, -16.107], [-9.318, 0.303, -14.133], [-4.659, 0.343, -13.791], [-7.096, 2.757, -13.389], [-2.221, 2.756, -13.389], [-9.318, 3.086, -11.229], [-9.318, 4.94, -11.239], [-3.144, 4.973, -11.178], [-6.173, 4.973, -11.178], [-6.251, 3.106, -11.168], [-3.066, 3.106, -11.168], [-7.767, 0.616, -10.356], [-1.55, 0.616, -10.355], [-4.659, 2.518, -10.36], [-4.659, 0.621, -10.28], [-7.806, 2.516, -10.293], [-1.512, 2.516, -10.293], [-7.766, 4.987, -8.53], [-1.552, 4.987, -8.53], [-4.659, 3.089, -8.526], [-4.659, 4.982, -8.499], [-1.546, 3.093, -8.501], [-7.772, 3.093, -8.501], [-9.318, 0.605, -7.634], [-6.218, 0.603, -7.625], [-3.099, 0.603, -7.625], [-3.11, 2.504, -7.628], [-6.208, 2.504, -7.628], [0.0, 2.504, -7.609], [-6.214, 0.014, -5.829], [-6.211, 3.089, -5.829], [-3.104, 0.014, -5.829], [-3.107, 3.089, -5.829], [-0.0, 0.015, -5.831], [-0.0, 3.09, -5.821], [-7.765, 2.501, -4.931], [-7.765, 0.602, -4.931], [-4.659, 2.501, -4.931], [-4.659, 0.602, -4.931], [-1.553, 2.501, -4.931], [-1.553, 0.602, -4.931], [-4.659, 0.014, -3.138], [-4.659, 3.089, -3.138], [-1.553, 0.014, -3.138], [-1.553, 3.089, -3.138], [-7.765, 0.014, -3.138], [-7.765, 3.089, -3.138], [-6.212, 2.501, -2.242], [-6.212, 0.602, -2.242], [-3.106, 2.501, -2.242], [-3.106, 0.602, -2.242], [0.0, 2.501, -2.242], [0.0, 0.602, -2.242], [-3.106, 0.014, -0.448], [-3.106, 3.089, -0.448], [0.0, 0.014, -0.448], [0.0, 3.089, -0.448], [-6.212, 0.014, -0.448], [-6.212, 3.089, -0.448], [-4.659, 2.501, 0.448], [-4.659, 0.602, 0.448], [-1.553, 2.501, 0.448], [-1.553, 0.602, 0.448], [-7.765, 2.501, 0.448], [-7.765, 0.602, 0.448], [-1.553, 0.014, 2.242], [-1.553, 3.089, 2.242], [-7.765, 0.014, 2.242], [-7.765, 3.089, 2.242], [-4.659, 0.014, 2.242], [-4.659, 3.089, 2.242], [-3.106, 2.501, 3.138], [-3.106, 0.602, 3.138], [0.0, 2.501, 3.138], [0.0, 0.602, 3.138], [-6.212, 2.501, 3.138], [-6.212, 0.602, 3.138], [0.0, 0.014, 4.931], [0.0, 3.089, 4.931], [-6.212, 0.014, 4.931], [-6.212, 3.089, 4.931], [-3.106, 0.014, 4.931], [-3.106, 3.089, 4.931], [-1.551, 2.5, 5.828], [-1.554, 0.602, 5.829], [-7.765, 2.501, 5.831], [-7.765, 0.603, 5.82], [-4.661, 2.5, 5.828], [-4.658, 0.602, 5.828], [-7.765, 4.99, 7.608], [-4.654, 4.989, 7.626], [-1.557, 4.989, 7.627], [-1.546, 3.089, 7.624], [-4.666, 3.089, 7.624], [-7.765, 3.091, 7.633], [-6.219, 0.605, 8.498], [-9.311, 0.604, 8.5], [-3.106, 2.494, 8.497], [-3.106, 0.6, 8.524], [-6.213, 2.498, 8.529], [-9.317, 2.498, 8.529], [-6.253, 4.999, 10.288], [-9.276, 4.999, 10.292], [-3.106, 3.105, 10.278], [-3.107, 5.001, 10.357], [-9.316, 3.099, 10.354], [-6.214, 3.099, 10.354], [-4.699, 0.615, 11.165], [-1.514, 0.615, 11.167], [-4.62, 2.482, 11.176], [-1.592, 2.482, 11.177], [-7.765, 2.45, 11.239], [-7.763, 0.596, 11.227], [-5.559, 0.263, 13.377], [-0.677, 0.263, 13.386], [-3.117, 2.825, 13.785], [-7.776, 2.782, 14.126], [-5.455, 2.725, 16.099], [-0.776, 2.725, 16.109], [-3.116, 0.245, 16.538], [-7.773, 0.248, 16.647], [-7.778, 2.729, 18.871], [-3.118, 2.728, 18.892], [-5.412, 0.222, 18.929], [-0.817, 0.223, 18.929], [-5.437, 2.727, 21.258], [-0.794, 2.727, 21.258], [-7.774, 0.244, 21.263], [-3.115, 0.243, 21.311], [-0.775, 0.233, 23.684], [-5.455, 0.233, 23.683], [-7.777, 2.725, 23.683], [-3.118, 2.726, 23.684], [-7.774, 0.236, 26.106], [-3.115, 0.236, 26.056], [-0.793, 2.721, 26.11], [-5.437, 2.721, 26.112], [-0.818, 0.221, 28.447], [-5.412, 0.221, 28.448], [-7.779, 2.717, 28.503], [-3.12, 2.718, 28.481]]}}], "notes_on_the_results": {"notes": ["the search could add or remove atoms at the chemical potentials given, as if from a reservoir, and the interface energy includes what that gained; had the two crystals been their only source, with pure elements left over, the same cells would give 1.60 J/m², or less if those elements reacted in turn"]}, "run_times": ["structure search with the learned potential PET-MAD, 2 runs (144 to 176 atoms): 817 to 965 s each on 16 vCPUs (AMD EPYC).", "r²SCAN relaxation in our DFT code (144 atoms): 222 s on 16 vCPUs (AMD EPYC).", "r²SCAN single point in our DFT code (144 atoms): 432 s on 16 vCPUs (AMD EPYC)."]}